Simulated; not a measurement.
{"formula": "C7H5N3O6", "space_group": "P-1", "property": "electric field gradients and quadrupole couplings", "method": {"name": "r²SCAN+rVV10", "program": "dft", "known_error": "In our tests on 74 crystals, 83 quadrupole couplings of various elements lay typically 10% from the measured ones, and within 25% four times in five, though small ones can be far off."}, "notes": ["The gradients are for atoms at rest. Vzz is the tensor's principal value of largest size. A coupling is the size of eQVzz/h, for the isotope's tabulated quadrupole moment Q (Stone, IAEA, INDC(NDS)-0833, 2021). A site's number counts its element's sites in the structure's order.", "Our tests had no ²H, and no ¹⁴N in a molecule. Where water or a CH₃, NH₃ or NH₄ group turns, a measured coupling is an average, and can be far smaller.", "The remaining notes are on the crystal's structure and ground state.", "In a crystal of molecules, the gap in r²SCAN+rVV10 was typically 35 to 45% narrower than by G₀W₀ in our tests."], "caution": "Some of these results are doubtful; see the notes after them.", "structure": {"cell": {"a": 7.724, "b": 8.078, "c": 8.551, "alpha": 82.75, "beta": 63.09, "gamma": 62.12}, "sites": [["C", "2i", 0.0408, 0.2582, 0.2056], ["C", "2i", 0.0265, 0.2552, 0.9265], ["C", "2i", 0.0716, 0.7248, 0.8906], ["C", "2i", 0.0536, 0.7406, 0.5989], ["C", "2i", 0.2566, 0.2289, 0.1081], ["C", "2i", 0.2417, 0.2251, 0.8348], ["C", "2i", 0.3562, 0.2143, 0.9257], ["H", "2i", -0.0784, 0.8303, 0.5639], ["H", "2i", 0.1322, 0.5986, 0.5345], ["H", "2i", 0.1763, 0.7899, 0.5465], ["H", "2i", 0.3469, 0.2181, 0.1788], ["H", "2i", 0.5219, 0.1959, 0.8515], ["O", "2i", 0.0368, 0.8897, 0.2419], ["O", "2i", 0.2606, 0.5944, 0.1451], ["O", "2i", 0.2318, 0.2837, 0.5686], ["O", "2i", 0.3435, 0.8009, 0.8402], ["O", "2i", 0.4257, 0.5625, 0.6796], ["O", "2i", 0.4509, 0.8765, 0.4314], ["N", "2i", 0.0994, 0.742, 0.1631], ["N", "2i", 0.2989, 0.6934, 0.7958], ["N", "2i", 0.349, 0.2094, 0.6427]], "relaxed_in": "r²SCAN+rVV10", "starting_structure": "a measured one from the Crystallography Open Database"}, "values": {"sites": {"C1": {"Vzz_1e21_V_per_m2": 3.7, "asymmetry": 0.37}, "C2": {"Vzz_1e21_V_per_m2": -2.29, "asymmetry": 0.77}, "C3": {"Vzz_1e21_V_per_m2": 2.33, "asymmetry": 0.93}, "C4": {"Vzz_1e21_V_per_m2": 1.6, "asymmetry": 0.24}, "C5": {"Vzz_1e21_V_per_m2": 3.25, "asymmetry": 0.23}, "C6": {"Vzz_1e21_V_per_m2": -2.3, "asymmetry": 0.98}, "C7": {"Vzz_1e21_V_per_m2": 3.46, "asymmetry": 0.35}, "H1": {"Vzz_1e21_V_per_m2": 2.78, "asymmetry": 0.06, "isotope": "2H", "quadrupole_coupling_size_MHz": 0.192, "highest_NQR_line_MHz": 0.147}, "H2": {"Vzz_1e21_V_per_m2": 2.74, "asymmetry": 0.04, "isotope": "2H", "quadrupole_coupling_size_MHz": 0.189, "highest_NQR_line_MHz": 0.144}, "H3": {"Vzz_1e21_V_per_m2": 2.79, "asymmetry": 0.06, "isotope": "2H", "quadrupole_coupling_size_MHz": 0.193, "highest_NQR_line_MHz": 0.148}, "H4": {"Vzz_1e21_V_per_m2": 2.73, "asymmetry": 0.06, "isotope": "2H", "quadrupole_coupling_size_MHz": 0.189, "highest_NQR_line_MHz": 0.145}, "H5": {"Vzz_1e21_V_per_m2": 2.79, "asymmetry": 0.05, "isotope": "2H", "quadrupole_coupling_size_MHz": 0.193, "highest_NQR_line_MHz": 0.147}, "O1": {"Vzz_1e21_V_per_m2": -21.9, "asymmetry": 0.61, "isotope": "17O", "quadrupole_coupling_size_MHz": 13.6, "highest_NQR_line_MHz": 3.83}, "O2": {"Vzz_1e21_V_per_m2": -22.3, "asymmetry": 0.57, "isotope": "17O", "quadrupole_coupling_size_MHz": 13.8, "highest_NQR_line_MHz": 3.93}, "O3": {"Vzz_1e21_V_per_m2": -22.2, "asymmetry": 0.64, "isotope": "17O", "quadrupole_coupling_size_MHz": 13.7, "highest_NQR_line_MHz": 3.85}, "O4": {"Vzz_1e21_V_per_m2": -22.2, "asymmetry": 0.63, "isotope": "17O", "quadrupole_coupling_size_MHz": 13.7, "highest_NQR_line_MHz": 3.86}, "O5": {"Vzz_1e21_V_per_m2": -22.7, "asymmetry": 0.54, "isotope": "17O", "quadrupole_coupling_size_MHz": 14.1, "highest_NQR_line_MHz": 4.02}, "O6": {"Vzz_1e21_V_per_m2": -22.2, "asymmetry": 0.65, "isotope": "17O", "quadrupole_coupling_size_MHz": 13.7, "highest_NQR_line_MHz": 3.86}, "N1": {"Vzz_1e21_V_per_m2": -1.35, "asymmetry": 0.38, "Vzz_axis": "at 62° to its shortest bond (to O)", "isotope": "14N", "quadrupole_coupling_size_MHz": 0.667, "highest_NQR_line_MHz": 0.564}, "N2": {"Vzz_1e21_V_per_m2": -1.75, "asymmetry": 0.41, "Vzz_axis": "at 61° to its shortest bond (to O)", "isotope": "14N", "quadrupole_coupling_size_MHz": 0.867, "highest_NQR_line_MHz": 0.74}, "N3": {"Vzz_1e21_V_per_m2": -1.67, "asymmetry": 0.37, "Vzz_axis": "at 62° to its shortest bond (to O)", "isotope": "14N", "quadrupole_coupling_size_MHz": 0.826, "highest_NQR_line_MHz": 0.697}}}, "ground_state": {"method": "r²SCAN+rVV10", "program": "dft", "energy_above_hull_meV_per_atom": 670, "magnetic_order": "none"}, "notes_on_the_results": {"notes": ["By Löwdin's projections, N1's p orbital along the axis of Vzz holds 1.12 electrons, and the two across it 1.06 each on average; N2's p orbital along the axis of Vzz holds 1.12 electrons, and the two across it 1.06 each on average; N3's p orbital along the axis of Vzz holds 1.12 electrons, and the two across it 1.06 each on average. These counts move charge from anions to cations, so they compare only between sites with like neighbours, and to about 0.03 electron. In our tests an imbalance of under 0.2 electron followed the gradient poorly.", "Where the asymmetry is near 1, Vzz's sign and axis say little.", "The remaining notes are on the crystal's structure and ground state.", "Its volume ends 9% smaller than in the measured structure from which it began. The calculation leaves out thermal and zero-point expansion."]}, "run_times": {"this_property": ["r²SCAN+rVV10 single point with electric field gradients (42 atoms, 120 k-points): 21 s on 16 vCPUs (AMD EPYC).", "r²SCAN+rVV10 single point (42 atoms, 120 k-points): 46 s on 16 vCPUs (Intel Xeon).", "Together these used 18 vCPU-minutes."]}}